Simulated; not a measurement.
{"formula": "BaFeCd2H8", "space_group": "P-3m1", "property": "spin–orbit splittings at the band edges", "method": {"name": "r²SCAN with spin–orbit coupling", "program": "dft", "known_error": "In our tests on 11 semiconductors with no atom heavier than tellurium, r²SCAN's split-off energies were typically 5% under the measured ones (in Carrier and Wei, arXiv:cond-mat/0403409), while its gaps are usually too narrow, and its spin splittings have had only one test against measurement (Sakano et al., arXiv:1205.3005)."}, "notes": ["The bands, and so the gap, were made self-consistent with spin–orbit coupling, with no atom moved.", "The crystal has an inversion, which with time reversal keeps every level twofold, so no band's spins are split.", "The remaining notes are on the crystal's structure and ground state.", "The gap in r²SCAN is typically 20 to 30% too narrow, by our tests.", "r²SCAN puts the magnetic metals Cr, Fe and Co too low in energy beside many of their compounds, so this crystal's energy above the hull may be too high."], "values": {"r²SCAN_gap_without_the_coupling_eV": 1.75, "r²SCAN_gap_with_the_coupling_eV": 1.74, "valence_top_at": "L", "conduction_bottom_at": "M", "valence_spin_splitting_meV": 0, "valence_spin_splitting_coefficient_α_eV_Å": 0, "conduction_spin_splitting_meV": 0, "conduction_spin_splitting_coefficient_α_eV_Å": 0}, "structure": {"cell": {"a": 4.698, "c": 6.891}, "sites": [["Ba", "1a", 0, 0, 0], ["Fe", "1b", 0, 0, 0.5], ["Cd", "2d", "1/3", "2/3", 0.3716], ["H", "2d", "1/3", "2/3", 0.094], ["H", "6i", 0.1504, 0.8496, 0.6421]], "relaxed_in": "r²SCAN", "starting_structure": "a calculated one from the Alexandria database"}, "ground_state": {"method": "r²SCAN", "program": "dft", "energy_above_hull_meV_per_atom": 38, "magnetic_order": "none"}, "notes_on_the_results": {"notes": ["Without the coupling, neither edge is a threefold level that lies clear of the other bands, so no split-off energy is given."]}, "run_times": {"this_property": ["r²SCAN+SOC single point with band energies (12 atoms, 100 k-points, with a search for the band edges over many further k-points): 5 s on 16 vCPUs (Intel Xeon)."]}}